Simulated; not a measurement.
{"series": "Films of Ni3Sb (space group Pmmn) with diffuse faces", "what_changes": "the face and the current's direction", "about": "These values are gathered from the members' own records, and the series may have further members that aren't given here. A pair of members is compared in the methods that have both. The methods disagree on it if two put it in opposite orders, each by more than any stated margin, and it's otherwise too close to tell if one is within that margin. Signs are counted likewise. A percentage is null where the mean size is within the margin. Agreement between methods doesn't show that they're right.", "quantities": [{"quantity": "the resistivity at 10 nm and 295 K, in µΩ cm", "methods_and_checks": ["Plane-wave PAW DFT, on perfect crystals, each at its functional's own 0 K lattice. Each film or square line is a flawless single crystal at 295 K, with the bulk's bands, and with walls that are assumed to scatter every electron diffusely. Grain boundaries, liners, surface states and confinement are left out, so the narrowest widths only show that model's limit. It's solved in the relaxation-time approximation, in which each state takes the transport time of the nearest patch of the Fermi surface in the bulk's full Boltzmann solution for scattering by phonons. A mean is over 192 evenly spread orientations, as for long grains in series. This model passed its lab check on elemental metals' films. With diffuse faces the main method differed from 16 measured rises in resistivity of thin single-crystal films, of 6 elemental metals and nearly all from one laboratory, by 39% on average (12 too low), where our limit for passing is 50%, and gave about half of the one magnet's. It differed from 12 less certain values by a factor of 1.5 on average. An earlier study of this model missed a stricter limit on more films. Lines are unchecked. No compound has a firm check. The indices count a conventional cell whose a, b and c are 4.24, 5.27 and 4.48 Å."], "members": [{"member": "(001), with the current along [100]", "r²SCAN": 11.6, "PBEsol": 11.1, "RPBE": 13.7, "r²SCAN with spin–orbit coupling": 11.8}, {"member": "(001), with the current at right angles to [100]", "r²SCAN": 21.6, "PBEsol": 21.6, "RPBE": 27.2, "r²SCAN with spin–orbit coupling": 22.5}, {"member": "(100), with the current along [001]", "r²SCAN": 15.3, "PBEsol": 15.3, "RPBE": 18.9, "r²SCAN with spin–orbit coupling": 15.7}, {"member": "(100), with the current at right angles to [001]", "r²SCAN": 21.0, "PBEsol": 21.3, "RPBE": 26.8, "r²SCAN with spin–orbit coupling": 21.7}, {"member": "(010), with the current along [100]", "r²SCAN": 11.7, "PBEsol": 11.2, "RPBE": 13.6, "r²SCAN with spin–orbit coupling": 11.9}, {"member": "(010), with the current at right angles to [100]", "r²SCAN": 16.0, "PBEsol": 15.8, "RPBE": 19.2, "r²SCAN with spin–orbit coupling": 16.4}, {"member": "(110), with the current along [001]", "r²SCAN": 16.0, "PBEsol": 15.8, "RPBE": 19.2, "r²SCAN with spin–orbit coupling": 16.4}, {"member": "(110), with the current at right angles to [001]", "r²SCAN": 17.9, "PBEsol": 17.8, "RPBE": 21.9, "r²SCAN with spin–orbit coupling": 18.7}, {"member": "(101), with the current along [010]", "r²SCAN": 22.2, "PBEsol": 22.4, "RPBE": 27.7, "r²SCAN with spin–orbit coupling": 23.1}, {"member": "(101), with the current at right angles to [010]", "r²SCAN": 14.7, "PBEsol": 14.4, "RPBE": 17.4, "r²SCAN with spin–orbit coupling": 15.0}, {"member": "(011), with the current along [100]", "r²SCAN": 11.6, "PBEsol": 11.1, "RPBE": 13.6, "r²SCAN with spin–orbit coupling": 11.9}, {"member": "(011), with the current at right angles to [100]", "r²SCAN": 18.0, "PBEsol": 18.0, "RPBE": 22.4, "r²SCAN with spin–orbit coupling": 18.7}, {"member": "(111), with the current along [10-1]", "r²SCAN": 14.2, "PBEsol": 13.9, "RPBE": 17.0, "r²SCAN with spin–orbit coupling": 14.5}, {"member": "(111), with the current at right angles to [10-1]", "r²SCAN": 19.0, "PBEsol": 19.1, "RPBE": 23.8, "r²SCAN with spin–orbit coupling": 19.8}], "agreement": {"margin": 0.2, "all methods": {"on_each_member's_sign": {"agree": 14, "disagree": 0}, "on_each_pair's_order": {"agree": 86, "disagree": 0, "too_close_to_tell": 5}}, "PBEsol against r²SCAN": {"on_each_member's_sign": {"agree": 14, "disagree": 0}, "on_each_pair's_order": {"agree": 86, "disagree": 0, "too_close_to_tell": 5}, "mean_difference": -0.143, "mean_absolute_difference_as_percent_of_the_mean_size": 1.4, "mean_absolute_difference_in_changes_between_members_as_percent_of_their_mean_size": 7.1}, "RPBE against r²SCAN": {"on_each_member's_sign": {"agree": 14, "disagree": 0}, "on_each_pair's_order": {"agree": 86, "disagree": 0, "too_close_to_tell": 5}, "mean_difference": 3.69, "mean_absolute_difference_as_percent_of_the_mean_size": 22.4, "mean_absolute_difference_in_changes_between_members_as_percent_of_their_mean_size": 37.6}, "r²SCAN with spin–orbit coupling against r²SCAN": {"on_each_member's_sign": {"agree": 14, "disagree": 0}, "on_each_pair's_order": {"agree": 86, "disagree": 0, "too_close_to_tell": 5}, "mean_difference": 0.521, "mean_absolute_difference_as_percent_of_the_mean_size": 3.2, "mean_absolute_difference_in_changes_between_members_as_percent_of_their_mean_size": 7.1}}}]}